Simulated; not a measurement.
{"material": "amorphous SiO₂/largely crystalline HfO₂ with an oxide layer of 75% Dy and 25% Ca", "family": "dipole layers between amorphous silica and largely crystalline hafnia", "design": {"dopant": "Ca", "codopant": "Dy", "share": 75}, "added_cations_1e14_per_cm2": {"Ca": 1.81, "Dy": 5.44}, "method": "Learned potentials made this structure. NEP89 quenched the two films, and PET-MAD relaxed them, and then, with every mass set to 25 u, melted the middle of the stack at 5000 K, held it at 3200 K for 4.5 ps, cooled it to 1400 K in 9 ps and then to 100 K, and relaxed it. r²SCAN in our DFT code at 500 eV (PAW, Γ point, dipole correction) then relaxed it for up to 12 steps, towards 0.12 eV/Å. Atoms tagged 0 stayed where the potentials put them, and those tagged 2 moved as one body. The undoped stacks' and crystalline oxides' values were calculated beforehand in our DFT code, with the same PAW files. A threshold shift is the vacuum step of a blank, which is the same stack with a layer of HfO₂, less this stack's. The learned potential is poor for open 4f shells, so it melted Y in place of Dy, and only the DFT relaxation tells the two apart. There Dy is trivalent, with its 4f electrons held in the core, so their levels are left out of the gap.", "check_against_measurements": "This method missed its check: for six elements, differences between mean shifts were 0.32 V off, where 0.25 was allowed and predicting no change gives 0.44. That supports a large change's direction, and not its size. The other quantities are unchecked. No measured shift was compared for Ca. Measured with Dy alone, in other stacks: about −0.25 V from a 1 nm cap, of which an unknown share reached the interface (Van Elshocht et al., Journal of Vacuum Science and Technology B 27, 209, 2009).", "limits": "There is no silicon channel, gate metal or fixed charge, and the layer was put at the interface by hand. The potentials have no explicit long-range electrostatics. PET-MAD's energies favour large dipoles more than r²SCAN's do, so it probably exaggerates differences between layers. The slab's free faces can set its gap. The melt's height is fixed by an assumed volume for each oxide, which the added thickness mostly repeats.", "note": "This is one small glass. Its step scatters from glass to glass by 0.6 to 1.2 V, depending on the layer, so only the mean of many is a prediction. A state's shares are as our DFT code divides it among the atoms, and another division would give other shares.", "caution": "Some of these results are doubtful; see the notes after them.", "zero_of_the_shifts": "The blank only adds HfO₂ to HfO₂, which should shift nothing, yet its vacuum step lies 0.26 ± 0.05 V from that of the stack with no layer, for an unknown cause. So the zero of these shifts is unsure by about that much, and those from the blank were mostly more negative than the measured ones.", "threshold_shift_of_all_cells_V": {"mean": -0.595, "standard_error": 0.078, "cells": 128, "mean_from_the_stack_with_no_layer": -0.33}, "r2SCAN": {"vacuum_step_hafnia_less_silica_eV": -0.697, "slab_gap_eV": 4.244, "highest_filled_state_shares": {"O": 0.95, "Si": 0.0, "Hf": 0.05, "Dy": 0.0, "Ca": 0.0}, "lowest_empty_state_shares": {"O": 0.59, "Si": 0.06, "Hf": 0.16, "Dy": 0.11, "Ca": 0.08}, "threshold_shift_V": -1.165, "largest_force_left_eV_per_angstrom": 1.033, "dopants": {"Ca": {"effective_coordination_number": 5.03, "oxygen_bond_angstrom": 2.394, "share_of_its_oxygens_on_Si": 0.45, "share_of_its_oxygens_on_Hf": 0.64}, "Dy": {"effective_coordination_number": 5.16, "oxygen_bond_angstrom": 2.243, "share_of_its_oxygens_on_Si": 0.57, "share_of_its_oxygens_on_Hf": 0.48}}, "Si_O_Si_bridges": 42, "oxygens_on_one_Si": 12, "O_O_bonds": 0}, "structure_from_the_learned_potentials": {"cell_angstrom": [10.5, 10.5, 29.0], "elements": "O O O O Si O Si O O O O O Si O O Si Si Si O Si Si O O O Si O Si O O Si O O O Si O O O O O Si Si O O Si O O O O O Si Si O O O O O O Si Si O Si O O O Si Si O O Si O O Si O Hf Hf O O O O O O O O O O O O Hf O O Hf Hf O O O Hf Hf O O Hf O Hf Hf O Hf Hf Hf Hf O O Hf O Hf O O O O O O O O O O Hf O O O O Hf Hf Hf Hf O O O O Hf O Hf O O Hf O O O O O Dy O Dy Dy Dy O Ca O O O Dy O Dy Ca O O", "tags": "0100111100100001010001101111000100100000111011001000101111110001101011012121122222111221122212221112111211211122221211112111212221121222222121111111111111111111111", "positions_angstrom": [[7.958, 3.794, 7.658], [6.138, 8.466, 10.015], [5.118, 6.359, 5.358], [9.864, 5.05, 6.107], [2.866, 9.728, 9.574], [0.963, 2.9, 9.908], [3.908, 4.814, 10.47], [6.465, 1.865, 11.913], [9.252, 0.925, 7.81], [0.346, 1.408, 5.677], [4.607, 3.721, 11.454], [6.62, 9.999, 7.672], [1.799, 3.466, 8.621], [5.679, 4.941, 7.447], [5.818, 0.955, 5.499], [1.045, 8.343, 11.624], [1.825, 1.175, 6.354], [6.364, 6.983, 10.634], [1.164, 7.209, 6.565], [4.845, 2.131, 6.05], [5.746, 4.946, 5.814], [6.461, 3.429, 9.699], [9.081, 2.259, 12.293], [1.703, 10.051, 6.36], [1.109, 1.398, 10.525], [1.932, 4.758, 13.724], [5.464, 4.201, 15.368], [6.131, 5.488, 14.618], [5.318, 7.782, 7.688], [0.31, 5.913, 7.139], [3.46, 8.271, 6.013], [2.62, 5.463, 11.194], [8.858, 8.914, 8.839], [5.643, 9.071, 8.621], [2.425, 8.837, 10.892], [2.117, 8.838, 8.438], [7.311, 4.863, 5.35], [4.976, 3.59, 5.298], [1.847, 2.175, 7.642], [2.095, 8.552, 6.84], [9.269, 7.458, 9.424], [0.403, 9.527, 12.534], [8.081, 0.512, 10.371], [9.296, 1.217, 6.18], [1.386, 7.149, 12.665], [3.276, 4.019, 9.174], [4.357, 10.012, 8.939], [9.771, 6.56, 8.164], [7.149, 4.413, 11.988], [6.4, 3.652, 8.131], [5.002, 7.804, 6.088], [8.697, 2.614, 5.604], [10.381, 7.704, 10.617], [8.28, 0.032, 5.631], [0.042, 0.304, 9.959], [7.798, 7.519, 15.232], [5.105, 5.981, 10.23], [9.118, 0.041, 9.198], [8.014, 1.139, 11.918], [0.016, 4.953, 12.075], [6.719, 10.214, 6.035], [3.318, 1.574, 5.776], [5.481, 2.404, 7.56], [1.204, 1.516, 12.158], [1.038, 0.327, 13.348], [8.514, 4.124, 6.162], [2.489, 0.748, 9.966], [6.064, 8.851, 5.41], [6.19, 3.366, 11.294], [7.973, 6.661, 10.133], [1.253, 4.799, 7.872], [1.506, 5.534, 12.379], [6.301, 2.379, 21.878], [8.904, 9.382, 19.515], [7.766, 2.377, 23.271], [7.544, 9.237, 17.901], [9.38, 5.626, 17.597], [1.048, 5.88, 21.882], [1.049, 9.384, 21.878], [1.051, 2.382, 21.888], [9.024, 9.392, 21.681], [3.812, 7.633, 23.637], [7.042, 0.669, 16.049], [1.272, 7.775, 16.044], [1.06, 3.735, 15.996], [6.618, 4.125, 23.7], [3.776, 9.394, 21.682], [0.974, 0.747, 18.341], [10.226, 7.532, 19.837], [3.811, 4.131, 23.648], [5.188, 7.628, 22.172], [7.771, 5.876, 23.27], [10.152, 4.184, 19.907], [1.374, 7.632, 23.69], [9.027, 2.38, 21.689], [5.182, 0.63, 22.17], [7.955, 5.664, 15.956], [6.589, 6.003, 17.753], [4.962, 7.829, 19.992], [10.432, 0.632, 22.173], [7.702, 0.514, 19.633], [6.055, 3.975, 18.285], [3.762, 9.477, 19.593], [6.624, 7.627, 23.696], [0.833, 7.624, 17.969], [6.408, 0.587, 17.927], [7.771, 9.381, 23.267], [3.7, 2.255, 19.574], [4.997, 0.644, 19.999], [9.046, 4.858, 14.507], [2.521, 5.88, 23.267], [6.298, 9.379, 21.882], [2.519, 2.381, 23.276], [9.058, 4.131, 23.644], [2.223, 0.493, 16.859], [1.367, 0.629, 23.699], [4.946, 9.452, 17.868], [7.555, 4.268, 19.706], [2.425, 0.567, 19.739], [7.694, 7.59, 19.796], [9.058, 0.629, 23.645], [2.372, 8.575, 18.545], [10.029, 2.218, 18.007], [8.765, 5.837, 19.609], [6.615, 0.63, 23.696], [2.079, 2.823, 18.48], [3.809, 0.632, 23.644], [1.37, 4.133, 23.702], [10.436, 7.632, 22.168], [8.749, 2.329, 19.597], [6.214, 7.825, 18.459], [10.435, 4.129, 22.176], [10.267, 9.543, 17.954], [9.025, 5.882, 21.684], [9.063, 7.633, 23.638], [3.778, 5.877, 21.684], [2.52, 9.384, 23.266], [3.776, 2.384, 21.69], [5.183, 4.126, 22.175], [7.282, 2.405, 18.234], [6.3, 5.875, 21.885], [0.585, 4.069, 17.888], [3.911, 7.266, 15.233], [7.774, 0.081, 13.148], [1.65, 5.771, 17.875], [6.814, 3.898, 16.284], [6.577, 7.148, 12.219], [10.456, 3.227, 13.774], [10.493, 0.96, 14.412], [2.415, 5.82, 15.665], [3.076, 9.272, 15.696], [8.503, 5.792, 12.553], [5.02, 9.674, 14.623], [8.802, 9.948, 15.26], [4.807, 2.148, 17.838], [4.261, 4.559, 16.431], [4.952, 2.865, 14.626], [5.757, 7.673, 14.223], [4.828, 3.931, 19.895], [5.978, 0.968, 14.165], [3.073, 2.459, 16.172], [10.168, 0.629, 20.073], [2.44, 10.473, 13.998]]}, "structure_after_r2SCAN": {"cell_angstrom": [10.5, 10.5, 29.0], "elements": "O O O O Si O Si O O O O O Si O O Si Si Si O Si Si O O O Si O Si O O Si O O O Si O O O O O Si Si O O Si O O O O O Si Si O O O O O O Si Si O Si O O O Si Si O O Si O O Si O Hf Hf O O O O O O O O O O O O Hf O O Hf Hf O O O Hf Hf O O Hf O Hf Hf O Hf Hf Hf Hf O O Hf O Hf O O O O O O O O O O Hf O O O O Hf Hf Hf Hf O O O O Hf O Hf O O Hf O O O O O Dy O Dy Dy Dy O Ca O O O Dy O Dy Ca O O", "tags": "0100111100100001010001101111000100100000111011001000101111110001101011012121122222111221122212221112111211211122221211112111212221121222222121111111111111111111111", "positions_angstrom": [[7.958, 3.794, 7.658], [6.129, 8.46, 10.013], [5.118, 6.359, 5.358], [9.864, 5.05, 6.107], [2.87, 9.725, 9.556], [0.946, 2.897, 9.897], [3.913, 4.822, 10.402], [6.345, 1.829, 11.804], [9.252, 0.925, 7.81], [0.346, 1.408, 5.677], [4.613, 3.794, 11.442], [6.62, 9.999, 7.672], [1.799, 3.466, 8.621], [5.679, 4.941, 7.447], [5.818, 0.955, 5.499], [1.094, 8.289, 11.559], [1.825, 1.175, 6.354], [6.358, 6.945, 10.553], [1.164, 7.209, 6.565], [4.845, 2.131, 6.05], [5.746, 4.946, 5.814], [6.433, 3.432, 9.683], [9.025, 2.013, 12.116], [1.703, 10.051, 6.36], [1.064, 1.376, 10.468], [2.055, 4.679, 13.59], [5.032, 3.382, 14.89], [5.51, 4.757, 14.201], [5.318, 7.782, 7.688], [0.31, 5.913, 7.139], [3.46, 8.271, 6.013], [2.601, 5.474, 11.081], [8.858, 8.914, 8.839], [5.643, 9.071, 8.621], [2.478, 8.83, 10.874], [2.117, 8.838, 8.438], [7.311, 4.863, 5.35], [4.976, 3.59, 5.298], [1.847, 2.175, 7.642], [2.095, 8.552, 6.84], [9.273, 7.458, 9.411], [0.441, 9.446, 12.479], [7.92, 0.453, 10.228], [9.296, 1.217, 6.18], [1.477, 7.127, 12.613], [3.291, 3.975, 9.136], [4.357, 10.012, 8.939], [9.771, 6.56, 8.164], [7.223, 4.367, 11.91], [6.4, 3.652, 8.131], [5.002, 7.804, 6.088], [8.697, 2.614, 5.604], [10.426, 7.676, 10.566], [8.28, 0.032, 5.631], [-0.032, 0.302, 9.961], [7.524, 6.622, 14.72], [5.092, 5.979, 10.1], [9.065, 0.031, 9.169], [7.835, 1.028, 11.79], [0.024, 4.988, 12.062], [6.719, 10.214, 6.035], [3.318, 1.574, 5.776], [5.481, 2.404, 7.56], [1.21, 1.454, 12.095], [1.044, 0.25, 13.269], [8.514, 4.124, 6.162], [2.447, 0.736, 9.91], [6.064, 8.851, 5.41], [6.181, 3.374, 11.277], [7.977, 6.669, 10.093], [1.253, 4.799, 7.872], [1.539, 5.508, 12.324], [5.612, 1.592, 21.281], [8.083, 8.542, 18.905], [7.077, 1.59, 22.673], [6.634, 8.43, 17.289], [8.926, 4.994, 17.108], [0.359, 5.092, 21.284], [0.359, 8.597, 21.28], [0.362, 1.595, 21.29], [8.335, 8.605, 21.083], [3.123, 6.846, 23.04], [6.216, -0.028, 15.513], [1.113, 7.055, 15.647], [0.794, 3.284, 15.579], [5.929, 3.338, 23.103], [3.086, 8.606, 21.084], [0.296, -0.063, 17.874], [9.465, 6.785, 19.255], [3.121, 3.344, 23.05], [4.499, 6.84, 21.574], [7.082, 5.089, 22.672], [9.503, 3.386, 19.321], [0.684, 6.845, 23.092], [8.337, 1.593, 21.091], [4.493, -0.158, 21.573], [7.515, 4.828, 15.581], [6.226, 5.138, 17.359], [4.212, 7.072, 19.302], [9.743, -0.155, 21.575], [7.014, -0.271, 19.056], [5.458, 3.155, 17.77], [3.007, 8.742, 19.058], [5.934, 6.84, 23.099], [0.064, 6.878, 17.408], [5.654, -0.181, 17.448], [7.082, 8.594, 22.669], [3.051, 1.488, 19.028], [4.334, -0.133, 19.429], [8.819, 4.302, 14.233], [1.831, 5.092, 22.669], [5.609, 8.592, 21.284], [1.83, 1.594, 22.678], [8.369, 3.344, 23.047], [1.62, -0.338, 16.477], [0.677, -0.158, 23.102], [4.05, 8.868, 17.262], [6.959, 3.403, 19.2], [1.742, -0.121, 19.297], [6.891, 6.836, 19.155], [8.368, -0.158, 23.048], [1.383, 7.959, 18.289], [9.428, 1.475, 17.37], [7.948, 5.132, 19.025], [5.926, -0.158, 23.098], [1.437, 2.059, 17.981], [3.119, -0.155, 23.046], [0.681, 3.346, 23.104], [9.746, 6.845, 21.571], [8.118, 1.571, 19.0], [5.286, 7.01, 17.647], [9.745, 3.342, 21.578], [9.437, 8.8, 17.267], [8.336, 5.095, 21.087], [8.373, 6.846, 23.04], [3.089, 5.09, 21.087], [1.83, 8.597, 22.668], [3.086, 1.597, 21.092], [4.494, 3.339, 21.578], [6.655, 1.588, 17.643], [5.61, 5.088, 21.288], [0.041, 3.371, 17.462], [4.104, 6.645, 16.024], [7.499, -0.109, 12.916], [1.096, 5.1, 17.614], [6.423, 3.076, 15.707], [6.504, 7.007, 12.138], [10.409, 3.068, 13.473], [10.441, 0.834, 14.281], [2.316, 5.173, 15.723], [2.76, 8.611, 15.485], [8.477, 5.819, 12.609], [4.448, 8.767, 14.001], [8.495, 10.208, 15.022], [4.152, 1.36, 17.302], [3.966, 3.703, 16.118], [4.401, 2.114, 14.158], [5.489, 6.939, 14.098], [4.212, 3.152, 19.328], [5.301, 0.197, 13.58], [2.484, 1.605, 15.631], [9.465, -0.175, 19.476], [2.477, 10.512, 13.928]]}, "notes_on_the_results": {"known_limit": "Where our DFT code holds a lanthanide's 4f shell in the core, it uses pslibrary's PAW files with an added f projector. That projector was set by agreement with VASP, so a repeat in VASP isn't wholly independent. "}, "run_times": ["melt and quench of 2 cells with the learned potential PET-MAD, 64 runs (163 atoms): 2,611 to 8,496 s each on 4 vCPUs (AMD EPYC, Intel Xeon).", "r²SCAN relaxation in our DFT code, 128 runs (163 atoms): 133 to 1,072 s each on 16 vCPUs (AMD EPYC, Intel Xeon).", "HSE06 single point in our DFT code, 4 runs (163 atoms): 507 to 1,267 s each on 16 vCPUs (AMD EPYC, Intel Xeon)."]}